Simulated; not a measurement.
{"what": "The passage of one Al atom through graphene with a single C vacancy, at 6% biaxial tension.", "series": ["Metals through graphene with a single C vacancy, at 6% biaxial tension (the metal changes)", "Al through graphene with a single C vacancy, under biaxial tension (the strain changes)"], "method": "Plane-wave PAW DFT in our DFT code, with a smooth cutoff about 390 eV, Gaussian smearing of 0.05 eV, a dipole correction and a search for lower electronic states at each minimum and top. Structures, and every value that names no other method, are from r²SCAN+rVV10 on a shifted 2×2 k-mesh, at its own lattice constant. The values of HSE06+rVV10, rev-vdW-DF2, RPBE are single points at those structures, and not their own minima or saddles. HSE06's rVV10 has our DFT code's own fitted damping. RPBE has no dispersion. Each value under energies includes the change that r²SCAN+rVV10 gave on a shifted 4×4 k-mesh. The periodic cell is neutral, with one guest, and the sheet free-standing, with no substrate, metal film or field. Energies are static, with no zero-point or thermal terms, and with collinear spin and no spin–orbit coupling.", "search": "The learned potential PET-MAD-S 1.6 proposed the structures: it dropped the atom on up to ten spots of each face (or of one, where they're alike) and put it at 16 random places in the sheet, all within 2.3 Å of the defect's middle, and relaxed 1 way through, of which 1 had its minima relaxed in DFT. The minima and tops given here were then relaxed in r²SCAN+rVV10, with every atom free and the cell fixed, the tops by a climbing elastic band. The atom was also dropped into the widest channel in r²SCAN+rVV10 itself. The path is the lowest over all those hops, which may be joined through copies by symmetry. Hops that looked far lower than the highest weren't climbed. No path was tried on which the atom stays behind in place of one of the sheet's, so a lower route may exist.", "lab_check": "The barriers are unchecked, as we found no measured one for a metal's passage through a known opening. Against related measurements, mostly on supported sheets or bulk crystals, r²SCAN+rVV10 missed two of our marks. Taking a top under the free atom's energy plus 0.3 eV as passable, it gave 4 of 5 reported outcomes (3 of them inferred with DFT's help), but not the only one that was blocked, Au at bilayer silica. For K on graphene it gave a binding 46% (0.46 eV) stronger, and a height just over 7% lower, than those on graphite, against marks of 25% and 7%. It met our marks on 6 bond lengths in graphene's holes (1.2% off on average; 4 are EXAFS fits of N-doped carbon powders) and on adatoms' sites and magnetism (5 of 6 right, but not Co's site).", "known_errors": "The search can miss a lower path or minimum. A second one, with other random starts and twice the effort, moved 5 of 58 random cases' barriers by over 0.1 eV: one down by 0.4 eV (53%), and four up by 8 to 14%. Another learned potential led DFT to a barrier over 0.1 eV lower in 2 of 27 (by 4 to 5%), and to such a deeper minimum in 1 of 28 (by 7% of its binding). Cells about twice as large moved 10 barriers by 0.05 eV on average (1.5% of their mean, but 45% of the smallest), and their binding energies by up to 7%, though the cases that depend most on the k-mesh weren't among them. In 4 cases VASP, on the same structures, differed by up to 0.02 eV in the barrier (at most 8%) and up to 0.13 eV in the binding energy (29% of that one).", "definitions": "A minimum counts if the guest has pulled none of the sheet's atoms from its place and lies within 3.1 Å of the defect's axis, or else only where no other was found. A landing is the lowest such one that an atom dropped from that side relaxed into, which can lie within the sheet, or at which the proposed paths stopped at over 0.5 Å from the middle on that side, if the way from there has the same top. A barrier is the path's top over that landing, so it leaves out the energy to get away again afterwards. The binding energy is the free atom's and the empty sheet's, less that of the deepest minimum that counts, which needn't lie on the path. A height is over the sheet's middle plane, as that lies about the atom. The solid metal is fcc Al.", "empty_sheet": {"cell": "C71", "unstrained_lattice_constant_A": 2.455, "faces_are_alike": true, "widest_straight_channel_radius_to_the_nuclei_A": 1.75, "buckling_A": 0.0, "cell_moment_muB": {"r²SCAN+rVV10": 2.0, "HSE06+rVV10": 2.0, "rev-vdW-DF2": 2.0, "RPBE": 2.0}, "work_function_of_the_upper_face_eV": 4.76, "about": "This is the lowest form that was found from starts near the plain cut. One whose atoms have hopped to other sites could be lower.", "largest_move_as_the_opening_relaxed_A": 0.28}, "free_atom_moment_muB": {"r²SCAN+rVV10": 1.0, "HSE06+rVV10": 1.0, "rev-vdW-DF2": 1.0, "RPBE": 1.0}, "outcome": "From above the atom relaxes as far as it does from below, so no barrier was found on the way in. What holds it back is the depth of its minimum. In r²SCAN+rVV10 the opening holds the atom 6.4 eV more tightly than the perfect sheet does, so getting away costs more than passing.", "energies": {"barrier_from_above_eV": {"r²SCAN+rVV10": 0.0}, "binding_energy_eV": {"r²SCAN+rVV10": 7.95, "HSE06+rVV10": 8.4, "rev-vdW-DF2": 7.78, "RPBE": 7.04}, "deepest_minimum_over_the_solid_metal_eV": {"r²SCAN+rVV10": -4.22}, "deepest_minimum_over_an_adatom_on_the_perfect_sheet_eV": {"r²SCAN+rVV10": -6.42, "HSE06+rVV10": -6.79, "rev-vdW-DF2": -6.19, "RPBE": -5.91}}, "agreement": {"binding_energy": "The 4 functionals span 1.36 eV (17% of r²SCAN+rVV10's value), and agree on the sign."}, "landing_from_above": {"height_A": 0.01, "nearest_neighbours_A": {"C": [1.82, 1.82, 1.82]}, "guest_hirshfeld_moment_muB": 0.08, "guest_bader_charge_e": 2.36, "largest_move_of_a_sheet_atom_A": 0.09, "cell_moment_muB": {"r²SCAN+rVV10": 1.0, "HSE06+rVV10": 1.0, "rev-vdW-DF2": 0.0, "RPBE": 0.83}, "work_function_of_the_upper_face_eV": 4.83}, "structures": {"about": "Cartesian positions in Å, from r²SCAN+rVV10, of the guest and of 24 of the sheet's atoms about its way.", "cell": [[15.612, 0.0, 0.0], [-7.806, 13.521, 0.0], [0.0, 0.0, 14.0]], "empty": ["C 1.52 -0.88 0.00", "C -1.30 2.32 0.00", "C 0.02 1.78 0.00", "C -1.31 3.82 0.00", "C 1.34 -2.29 0.00", "C 2.64 -3.04 0.00", "C 2.65 -0.02 0.00", "C 3.95 -0.77 0.00", "C 1.32 2.34 0.00", "C 2.62 1.53 0.00", "C 0.00 4.55 0.00", "C 1.32 3.83 0.00", "C 3.93 -2.27 0.00", "C 3.90 2.26 0.00", "C -3.96 -0.77 0.00", "C -3.94 -2.28 0.00", "C -2.65 -3.06 0.00", "C -2.66 -0.03 0.00", "C -1.53 -0.91 0.00", "C -3.90 2.25 0.00", "C -2.61 1.51 0.00", "C 0.00 -4.51 0.00", "C -1.36 -2.31 0.00", "C -0.01 -3.04 0.00"], "landing_from_above": ["Al 0.00 0.00 0.01", "C 1.58 -0.91 0.01", "C -1.32 2.40 0.00", "C 0.00 1.82 0.01", "C -1.33 3.86 0.00", "C 1.42 -2.34 0.00", "C 2.68 -3.08 0.00", "C 2.74 -0.06 0.00", "C 4.01 -0.78 0.00", "C 1.32 2.40 0.00", "C 2.64 1.53 0.00", "C 0.00 4.58 0.00", "C 1.33 3.86 0.00", "C 3.96 -2.29 0.00", "C 3.91 2.26 0.00", "C -4.01 -0.78 0.00", "C -3.96 -2.29 0.00", "C -2.68 -3.08 0.00", "C -2.74 -0.06 0.00", "C -1.58 -0.91 0.00", "C -3.91 2.26 0.00", "C -2.64 1.53 0.00", "C 0.00 -4.52 0.00", "C -1.42 -2.34 0.00", "C 0.00 -3.05 0.00"]}, "run_times": ["relaxation with r²SCAN+rVV10 in our DFT code (2 atoms): 4 s on 8 vCPUs (AMD EPYC).", "starting structures, relaxed by the learned potential PET-MAD-S 1.6 (71 atoms): 57 s on 4 vCPUs (AMD EPYC).", "r²SCAN+rVV10 relaxations in our DFT code, with searches for lower electronic states, 17 runs (71 to 72 atoms): 117 to 431 s each on 16 vCPUs (AMD EPYC).", "a search for resting places and paths, by the learned potential PET-MAD-S 1.6 (72 atoms): 83 s on 8 vCPUs (AMD EPYC).", "single points in our DFT code, with searches for lower electronic states, by r²SCAN+rVV10, rev-vdW-DF2, RPBE, 3 runs (1 to 72 atoms): 145 to 353 s each on 16 vCPUs (AMD EPYC).", "HSE06+rVV10 single point in our DFT code, started from r²SCAN+rVV10's, with searches for lower electronic states, 3 runs (1 to 72 atoms): 25 to 33 s each on one H200.", "r²SCAN+rVV10 relaxation of the solid metal in our DFT code (1 atoms): 6 s on 8 vCPUs (AMD EPYC)."]}